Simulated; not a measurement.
{"formula": "La4AgTe2Se", "space_group": "P2/m", "property": "Bader charges", "method": {"name": "r²SCAN+rVV10, with Bader's analysis of the density", "program": "our DFT code", "known_error": "In our tests on over 100 crystals, our DFT code's and VASP's mean charges of an element differed by 0.01 e in the median, and by about 0.3 e at most, in perchlorates, where our DFT code's match a calculation with all the electrons."}, "notes": ["Sites are numbered by element in the order of the structure's list, and are given only where an element's atoms differ by 0.05 e or more.", "A Bader charge is not an oxidation state: in a salt it's usually smaller, and in an alloy it also counts how the atoms share the space.", "Our own script averages the atoms' charges, and gives any maximum of the density on a bond between two like atoms of a non-metal or metalloid to those atoms.", "Electrons between the atoms, as in an electride, count as an atom's unless the density has a maximum there.", "The values leave out spin–orbit coupling."], "caution": "The crystal's structure or ground state is in some doubt; see the notes after the results.", "values": {"mean_charges_e": {"Ag": -1.63, "La": 1.5, "Te": -1.42, "Se": -1.52}, "charges_of_unlike_sites_e": {"La1": 1.53, "La2": 1.47}, "mean_basin_volumes_Å3": {"Ag": 37.0, "La": 24.7, "Te": 41.7, "Se": 34.0}}, "structure": {"cell": {"a": 7.777, "b": 4.404, "c": 7.823, "beta": 109.14}, "sites": [["Ag", "1a", 0, 0, 0], ["La", "2m", 0.2614, 0, 0.7658], ["La", "2n", 0.2459, 0.5, 0.235], ["Te", "1f", 0, 0.5, 0.5], ["Te", "1g", 0.5, 0, 0.5], ["Se", "1e", 0.5, 0.5, 0]], "relaxed_in": "r²SCAN+rVV10", "starting_structure": "a calculated one from the Alexandria database"}, "ground_state": {"method": "r²SCAN+rVV10", "program": "our DFT code", "energy_above_hull_meV_per_atom": 43, "magnetic_order": "ferromagnetic", "kind_of_order_is_decided_in_this_method": false}, "notes_on_the_results": {"notes": ["The remaining notes are on the crystal's structure and ground state.", "DFT often gives a metal weak moments that the real one lacks, so this one's may not be real."]}, "run_times": {"this_property": ["Our DFT code, r²SCAN+rVV10 single point with Bader charges (8 atoms, 336 k-points, spin-polarised): 2.9 min on 16 vCPUs (Intel Xeon)."]}}